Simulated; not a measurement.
{"formula": "C12H11Cl2N3Zn", "space_group": "P-1", "property": "orbital make-up of the electronic states", "method": {"name": "r²SCAN+rVV10, with Löwdin's projections of the states", "program": "our DFT code", "known_error": "In our tests on 61 crystals, our DFT code and VASP agreed within 0.05 eV on a centre and 1 point on a share nine times in ten, but another choice of orbitals often changes a share by 10 to 60% of itself, and typically moves a centre by 0.1 eV, or by 0.3 for an early metal's d and 0.7 for a metal's p."}, "notes": ["Our DFT code projects the states on free atoms' orbitals, made orthogonal by Löwdin's method, and our own script averages over energy, so counts and shares are approximate.", "A shell's centre is the mean energy of the middle 80% of its filled states, over all its element's atoms, and its marks are the means around their 10% and 90% points. Its count includes its share of the bonds, so a formally empty shell has one too.", "What a shell has below the lowest energy that is counted, as in the 2s bands of N, O and F, is left out, so its count can be short.", "In our tests against measurement (in arXiv:1505.05245 and arXiv:2007.11150), r²SCAN put the d states of Zn and Cd 1.6 to 3.2 eV too high.", "Energies are from the valence-band top, and states are counted down to −12 eV, or −17 for Zn 3d. A shell may have gaps between its marks, so its centre is a mean and needn't be a level. Weight in a distant band can pull a mark far out, and the centre too.", "The shares of the highest filled and the lowest empty state are means over any states that are degenerate with them. Those within 0.3 eV can differ, since a flatter band nearby can outweigh that state.", "The rest of the states lies in shells that aren't named, such as most elements' outer s, or in no orbital, as between the atoms. Most metals' empty p shells aren't projected on, so their neighbours' counts and shares take in part of that weight."], "caution": "The crystal's structure or ground state is in some doubt; see the notes after the results.", "structure": {"cell": {"a": 7.183, "b": 8.918, "c": 10.09, "alpha": 85.18, "beta": 83.15, "gamma": 75.79}, "sites": [["Zn", "2i", 0.2231, 0.1121, 0.257], ["C", "2i", 0.0157, 0.6873, 0.2485], ["C", "2i", 0.0328, 0.2676, 0.986], ["C", "2i", 0.0481, 0.6367, 0.1171], ["C", "2i", 0.0937, 0.16, 0.7303], ["C", "2i", 0.1488, 0.1188, 0.9636], ["C", "2i", 0.1743, 0.0658, 0.8334], ["C", "2i", 0.3362, 0.8918, 0.066], ["C", "2i", 0.4031, 0.4099, 0.6981], ["C", "2i", 0.415, 0.8127, 0.1853], ["C", "2i", 0.4395, 0.8227, 0.4112], ["C", "2i", 0.4485, 0.3281, 0.5826], ["C", "2i", 0.4728, 0.3388, 0.8156], ["N", "2i", 0.0858, 0.593, 0.3519], ["N", "2i", 0.2304, 0.0321, 0.0718], ["N", "2i", 0.3732, 0.8919, 0.2982], ["H", "2i", 0.0056, 0.307, 0.087], ["H", "2i", 0.0739, 0.6352, 0.4434], ["H", "2i", 0.1382, 0.5221, 0.0986], ["H", "2i", 0.1122, 0.1177, 0.6307], ["H", "2i", 0.1735, 0.4877, 0.3339], ["H", "2i", 0.2578, 0.95, 0.812], ["H", "2i", 0.3147, 0.5275, 0.6961], ["H", "2i", 0.3705, 0.8297, 0.9747], ["H", "2i", 0.3993, 0.3781, 0.4878], ["H", "2i", 0.4008, 0.8892, 0.4997], ["H", "2i", 0.4422, 0.3979, 0.9082], ["Cl", "2i", 0.0543, 0.793, 0.6262], ["Cl", "2i", 0.4152, 0.279, 0.2375]], "relaxed_in": "r²SCAN+rVV10", "starting_structure": "a measured one from the Crystallography Open Database"}, "values": {"filled_shells": {"Zn 3d": {"electrons_per_atom": 10.0, "centre_eV": -6.16, "lower_mark_eV": -6.8, "upper_mark_eV": -4.5}, "C 2p": {"electrons_per_atom": 2.7, "centre_eV": -5.55, "lower_mark_eV": -9.7, "upper_mark_eV": -1.8}, "N 2p": {"electrons_per_atom": 3.7, "centre_eV": -5.63, "lower_mark_eV": -9.6, "upper_mark_eV": -1.7}, "H 1s": {"electrons_per_atom": 0.6, "centre_eV": -6.73, "lower_mark_eV": -10.0, "upper_mark_eV": -4.0}, "Cl 3p": {"electrons_per_atom": 5.7, "centre_eV": -2.54, "lower_mark_eV": -4.6, "upper_mark_eV": -1.9}}, "shares_within_0.3_eV_of_the_valence_band_top_percent": {"C 2p": 69, "N 2p": 29, "the rest": 1}, "shares_within_0.3_eV_of_the_conduction_band_bottom_percent": {"C 2p": 63, "N 2p": 33, "Cl 3p": 1, "the rest": 3}, "shares_of_the_highest_filled_state_percent": {"C 2p": 66, "N 2p": 32, "Cl 3p": 1, "the rest": 1}, "shares_of_the_lowest_empty_state_percent": {"C 2p": 65, "N 2p": 31, "the rest": 4}}, "ground_state": {"method": "r²SCAN+rVV10", "program": "our DFT code", "energy_above_hull_meV_per_atom": 186, "magnetic_order": "none"}, "notes_on_the_results": {"notes": ["The remaining notes are on the crystal's structure and ground state.", "Its volume ends 6% smaller than in the measured structure from which it began. The calculation leaves out thermal and zero-point expansion.", "In our tests on crystals of molecules, so narrow a gap in r²SCAN+rVV10 was typically 25 to 40% narrower than HSE06's, which may itself be too narrow."]}, "run_times": {"this_property": ["Our DFT code, r²SCAN+rVV10 single point with density of states (58 atoms, 36 k-points, 336-point k-mesh for the density of states): 3.6 min on 16 vCPUs (Intel Xeon)."]}}